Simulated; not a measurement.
{"formula": "MnAl2O4", "space_group": "Fd-3m", "property": "relaxed structure and ground state", "method": {"name": "r²SCAN0", "program": "dft", "in_general": "The crystal is relaxed with density functional theory in a plane-wave PAW code, using r²SCAN0, a hybrid of r²SCAN with a quarter of exact exchange, with spin. DFT starts from a learned potential's guess (PET-MAD or PET-OMat) where that lies near the starting structure, and from the starting structure too where the guess goes far. A few collinear magnetic orders are tried wherever a moment survives, and the relaxation keeps the starting symmetry unless such an order lowers it. All this is at 0 K, for perfectly ordered crystals, without zero-point energy, spin–orbit coupling, a Hubbard U or long-range dispersion forces. Here r²SCAN relaxes each crystal first and searches its magnetic orders. r²SCAN0 then relaxes it again on a coarser k-mesh, and its energy is corrected to the usual mesh by the change that r²SCAN shows between the two. In HSE06, where we tested it, that leaves an error of about 2 meV per atom in an insulator, and up to 20 in a metal. Where both functionals give a crystal no moments and a gap of over 0.15 eV, and r²SCAN shows that the coarser mesh displaces its structure, that is corrected in the same way."}, "structure": {"origin_choice": 2, "cell": {"a": 8.152}, "sites": [["Mn", "8a", 0.125, 0.125, 0.125], ["Al", "16d", 0.5, 0.5, 0.5], ["O", "32e", 0.2665, 0.2665, 0.2665]], "relaxed_in": "r²SCAN0", "starting_structure": "a calculated one from the Materials Project", "before_relaxation": {"space_group": "Fd-3m", "origin_choice": 2, "cell": {"a": 8.187}, "sites": [["Mn", "8a", 0.125, 0.125, 0.125], ["Al", "16d", 0.5, 0.5, 0.5], ["O", "32e", 0.2664, 0.2664, 0.2664]]}}, "values": {"volume_Å3_per_atom": 9.67, "density_g_per_cm3": 4.24, "formation_energy_eV_per_atom": -3.065, "band_gap_eV": 5.95, "least_direct_gap_eV": 5.95, "magnetic_order": "antiferromagnetic", "net_spin_moment_μB_per_formula_unit": 0.0, "largest_atomic_spin_moment_μB": 4.04}, "notes_on_the_results": {"notes": ["Relaxed MnAl₂O₄: space group Fd-3m, 14 atoms in the primitive cell, 9.67 Å³ per atom, 4.24 g/cm³", "Neighbours: Mn has 4 O at 2.00 Å [MnO₄ tetrahedron]. Al has 6 O at 1.91 Å [AlO₆ octahedron, angles 82 to 98°]. O has 3 Al at 1.91 Å and 1 Mn at 2.00 Å. The shortest Al–Al distance is 2.88 Å, Mn–Al 3.38 Å and Mn–Mn 3.53 Å.", "Formation energy: −3.065 eV per atom, from antiferromagnetic δ-Mn (space group Im-3m, not its usual form), fcc Al (space group Fm-3m) and O₂ molecules.", "Magnetism: antiferromagnetic, with no net moment. Spins are opposed in all of the Mn–Mn pairs at 3.53 Å. The spins form alternating (100) layers, 2.0 Å apart. The moments within atomic spheres, whose radii are about 0.4 of each atom's shortest bond and so grow with it, are Mn ±4.04, O ±0.04 μB. r²SCAN searched the magnetic orders from five collinear starts, and its best with opposed spins was then relaxed in r²SCAN0, as were parallel spins. In r²SCAN0 it lies 26 meV per Mn below them. In r²SCAN itself, the best order with opposed spins lies 40 meV per Mn below parallel spins.", "r²SCAN had relaxed the crystal to 9.83 Å³ per atom.", "Band gap (r²SCAN0): 5.95 eV, direct, at Γ. On this structure r²SCAN's gap is 3.29 eV, and direct."]}, "run_times": {"this_calculation": ["r²SCAN single point, 12 runs (spin-polarised): from 4 s (14 atoms, 4×4×4 k-mesh) to 9 s (14 atoms, 7×7×7 k-mesh) on 4 vCPUs (AMD EPYC), summing to 74 s.", "r²SCAN relaxation (14 atoms, 4×4×4 k-mesh, spin-polarised, 5 steps): 7 s on 4 vCPUs (AMD EPYC).", "r²SCAN0 single point, 2 runs (14 atoms, 3×3×3 k-mesh, spin-polarised): 9 to 20 s each on 16 vCPUs (AMD EPYC).", "PBEsol+U single point, 2 runs (14 atoms, 16 k-points, spin-polarised): 3 to 4 s each on 4 vCPUs (AMD EPYC).", "r²SCAN0 single point, 2 runs (14 atoms, 3×3×3 k-mesh, spin-polarised): 12 to 13 s each on 16 vCPUs (AMD EPYC).", "r²SCAN0 relaxation, 2 runs (14 atoms, 3×3×3 k-mesh, spin-polarised, 4 steps): 36 to 57 s each on 16 vCPUs (AMD EPYC).", "r²SCAN single point with band energies, 2 runs (14 atoms, 7×7×7 k-mesh, spin-polarised): 11 s (bands at 9 k-points) and 15 s (bands at 32 k-points) on 4 vCPUs (AMD EPYC).", "r²SCAN0 single point with band energies (14 atoms, 4×4×4 k-mesh, bands at 1 k-point, spin-polarised): 48 s on 16 vCPUs (Intel Xeon).", "Together these used 60 vCPU-minutes."]}}